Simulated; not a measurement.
{"formula": "KNa2Sb", "space_group": "Fm-3m", "property": "Mössbauer parameters", "of": {"nucleus": "121Sb"}, "method": {"name": "r²SCAN+rVV10", "program": "dft", "known_error": "In our tests its isomer shifts missed 16 measured ones by 0.5 mm/s on average, and its quadrupole couplings missed 83 measured ones of various elements, three of them Sb's, by 10% in the median."}, "notes": ["The parameters are for atoms at rest. Velocities are for the γ ray of 37.13 keV.", "The isomer shift is against InSb, from the density at the nucleus by a straight line that is fitted to the measured shifts of 16 sites. In our tests that line put InSb itself at +0.47 mm/s, and not at zero. How well it ranks similar crystals hasn't been tested.", "The values leave out spin–orbit coupling.", "The remaining notes are on the crystal's structure and ground state.", "The gap in r²SCAN+rVV10 is typically 20 to 30% too narrow, by our tests.", "With spin–orbit coupling a gap in r²SCAN+rVV10 is usually too narrow, so it needn't be nearer the real one than the gap without."], "values": {"sites": {"Sb": {"isomer_shift_mm_per_s": 1.41, "quadrupole_coupling_mm_per_s": 0}}}, "structure": {"cell": {"a": 7.669}, "sites": [["K", "4a", 0, 0, 0], ["Na", "8c", 0.25, 0.25, 0.25], ["Sb", "4b", 0.5, 0.5, 0.5]], "relaxed_in": "r²SCAN+rVV10", "starting_structure": "a calculated one from the Materials Project"}, "ground_state": {"method": "r²SCAN+rVV10", "program": "dft", "energy_above_hull_meV_per_atom": 0, "magnetic_order": "none"}, "notes_on_the_results": {"notes": ["By Löwdin's projections, Sb's valence shell holds 1.74 s and 4.83 p electrons. These counts move charge from anions to cations, so they compare only between sites with like neighbours, and to about 0.03 electron. In a few test crystals an s electron was worth about −19 mm/s of shift, and a p electron +1."]}, "run_times": {"this_property": ["r²SCAN+rVV10 single point with electric field gradients (4 atoms, 7×7×7 k-mesh): 4 s on 4 vCPUs (AMD EPYC).", "r²SCAN+rVV10 single point (4 atoms, 7×7×7 k-mesh): 5 s on 4 vCPUs (AMD EPYC).", "Together these used 36 vCPU-seconds."]}}